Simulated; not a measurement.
{"formula": "Ni8CuB2", "space_group": "C2/m", "property": "electric field gradients and quadrupole couplings", "method": {"name": "r²SCAN", "program": "our DFT code", "known_error": "In our tests on 74 crystals, none a known magnet or with a U, 83 quadrupole couplings lay typically 10% from the measured ones, but small ones can be far off, and in four salts with nearly degenerate d orbitals Fe's Mössbauer splittings were mostly 1.6 to 3 times too large."}, "notes": ["The gradients are for atoms at rest. Vzz is the tensor's principal value of largest size. A coupling is the size of eQVzz/h, for the isotope's tabulated quadrupole moment Q (Stone, IAEA, INDC(NDS)-0833, 2021). A site's number counts its element's sites in the structure's order.", "The gradients are those of the magnetic state, whose order, uneven filling of the orbitals or slight distortion can give a site a gradient or an asymmetry that the structure's symmetry forbids. Where it makes a site's atoms differ, the largest is given. An NQR line leaves out the hyperfine field of that order, which would split it."], "caution": "Some of these results are doubtful; see the notes after them.", "values": {"sites": {"Ni1": {"Vzz_1e21_V_per_m2": 1.21, "asymmetry": 0.74, "isotope": "61Ni", "quadrupole_coupling_size_MHz": 4.73, "highest_NQR_line_MHz": 2.57}, "Ni2": {"Vzz_1e21_V_per_m2": -2.5, "asymmetry": 0.35, "isotope": "61Ni", "quadrupole_coupling_size_MHz": 9.78, "highest_NQR_line_MHz": 4.98}, "Ni3": {"Vzz_1e21_V_per_m2": -0.84, "asymmetry": 0.9, "isotope": "61Ni", "quadrupole_coupling_size_MHz": 3.3, "highest_NQR_line_MHz": 1.86}, "Cu": {"Vzz_1e21_V_per_m2": 0.48, "asymmetry": 0.73, "Vzz_axis": "along b (towards a neighbouring Ni)", "isotope": "63Cu", "quadrupole_coupling_size_MHz": 2.55, "highest_NQR_line_MHz": 1.38}, "B": {"Vzz_1e21_V_per_m2": 0.32, "asymmetry": 0.61, "isotope": "11B", "quadrupole_coupling_size_MHz": 0.319, "highest_NQR_line_MHz": 0.169}}}, "structure": {"cell": {"a": 6.249, "b": 9.206, "c": 3.893, "beta": 104.94}, "sites": [["Ni", "4g", 0, 0.2534, 0], ["Ni", "4i", 0.3933, 0, 0.2022], ["Ni", "8j", 0.2007, 0.1296, 0.5885], ["Cu", "2a", 0, 0, 0], ["B", "4h", 0, 0.3155, 0.5]], "relaxed_in": "r²SCAN", "starting_structure": "a calculated one from the Alexandria database"}, "ground_state": {"method": "r²SCAN", "program": "our DFT code", "energy_above_hull_meV_per_atom": 107, "magnetic_order": "ferromagnetic", "kind_of_order_is_decided_in_this_method": false}, "notes_on_the_results": {"notes": ["By Löwdin's projections, Cu's d orbitals hold 9.73 electrons, and dxy + dx²−y² − (dxz + dyz)/2 − dz² is +0.01, with z along the axis of Vzz. These counts move charge from anions to cations, so they compare only between sites with like neighbours, and to about 0.03 electron. A positive imbalance makes Vzz more positive, but uneven p orbitals, which aren't counted, often outweigh it.", "The gradient at Ni1, Ni2 and Ni3 is less sure than the known error says. In our repeats of gradients over 0.3 × 10²¹ V/m² that passed our other checks, our DFT code's and VASP's sizes differed by over a quarter at 17 of 48 sites of Ni and 12 of 44 of Ir, against 4% of all others.", "At Ni1, Ni2, Ni3 and B, a coarser mesh of k-points may change the gradient by up to a quarter, or by 0.04 × 10²¹ V/m² where it is small.", "Where the asymmetry is near 1, Vzz's sign and axis say little.", "The remaining notes are on the crystal's structure and ground state.", "The magnetic order is undecided, since the lowest states are too close to rank with confidence. DFT often gives a metal weak moments that the real one lacks, so this one's may not be real."]}, "run_times": {"this_property": ["Our DFT code, r²SCAN single point with electric field gradients, 2 runs (11 atoms, spin-polarised): 3.0 min (896 k-points) and 5.8 min (1,792 k-points) on 16 vCPUs.", "Our DFT code, r²SCAN single point (11 atoms, 896 k-points, spin-polarised): 4.4 min on 16 vCPUs (Intel Xeon).", "Together these used 3.5 vCPU-hours."]}}